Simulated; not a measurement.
{"formula": "Pb2US4", "space_group": "Pbam", "property": "relaxed structure and formation energy", "method": {"name": "r²SCAN+rVV10", "program": "dft", "known_error": "On compounds of Pa to Cm in our tests, with or without rVV10, it missed over 50 measured formation enthalpies by 0.07 to 0.08 eV per atom and 147 volumes by 2.2% on average. Its competing phases and elements may have used any of our builds. Put on one zero, their energies agreed within 0.13 meV per atom in nine of ten, but about one magnetic run in fifty ended in another state."}, "notes": ["A learned potential took the relaxation's first steps, and DFT finished it. No distortion of lower symmetry was looked for, except any that an order of spins or orbitals brings, so the crystal may be unstable against one.", "The values with spin–orbit coupling rest on a further run, with no atom moved and the spins started along c. All the others leave it out. With Pa to Cm we haven't tested the coupling's effect on the formation energy against measurement, and it can differ much between functionals and between programs.", "The hull is built from a list of measured and predicted phases of these elements, in the same method. Most of those were relaxed by a learned potential and then loosely by DFT, which in a few left the potential's cell as it was.", "In our tests the cohesive energies of Th to Cm missed by up to 1 eV per atom.", "Without spin–orbit coupling, which lowers free atoms of Tl, Pb, Bi and Po, the cohesive energy is too high.", "A label such as S1 counts that element's sites, in the structure's order.", "The formation energy is relative to fcc Pb, α-U and orthorhombic S₈.", "Our list of phases has no other structure of this formula, so none was compared.", "A partly filled 5f shell has several states in r²SCAN, and a calculation can end in one that is up to 0.1 eV per atom above the lowest, with another gap and another ranking of the magnetic orders.", "The moments on uranium are the spins alone, without the orbital moment, which opposes the spin and is usually as large or larger. The real moments on uranium, and their order, may be quite different, or they may vanish.", "Uranium has no stable isotope, so this crystal is radioactive.", "Its two gaps alone don't show whether spin–orbit coupling has inverted the bands.", "With spin–orbit coupling a gap in r²SCAN+rVV10 is usually too narrow, unless the bands are inverted, so it needn't be nearer the real one than the gap without.", "r²SCAN+rVV10 can choose the wrong magnetic order, or give one to a crystal that really has none."], "caution": "Some of these results are doubtful; see the notes after them.", "structure": {"cell": {"a": 7.285, "b": 12.284, "c": 4.144}, "sites": [["Pb", "4g", 0.1038, 0.3268, 0], ["U", "2b", 0, 0, 0.5], ["S", "4g", 0.2378, 0.0418, 0], ["S", "4h", 0.129, 0.7963, 0.5]], "relaxed_in": "r²SCAN+rVV10", "before_relaxation": {"source": "a calculated one from the Alexandria database", "space_group": "Pbam", "cell": {"a": 7.347, "b": 12.849, "c": 4.097}, "sites": [["Pb", "4g", 0.1187, 0.3325, 0], ["U", "2b", 0, 0, 0.5], ["S", "4g", 0.2354, 0.0387, 0], ["S", "4h", 0.1202, 0.802, 0.5]]}}, "values": {"formation_energy_eV_per_atom": -1.128, "energy_above_hull_meV_per_atom": 33, "cohesive_energy_eV_per_atom": 4.63, "band_gap_eV": 0.71, "gap_is_direct": false, "least_direct_gap_eV": 0.73, "density_g_per_cm3": 6.99, "volume_Å3_per_atom": 26.49, "magnetic_order": "ferromagnetic", "kind_of_order_is_decided_in_this_method": false, "net_moment_μB_per_formula_unit": 2.0, "formation_energy_with_spin_orbit_eV_per_atom": -1.057, "band_gap_with_spin_orbit_eV": 0.32, "dimensions_of_bonding": 3, "is_polar": false, "nearest_neighbours_Å": {"U–S": 2.67, "Pb–S": 2.87}, "neighbours": {"Pb": "6 S at 2.87 to 3.12 Å [PbS₆ trigonal prism; 1 more S at 3.63 Å]", "U": "6 S (2 at 2.67 and 4 at 2.75 Å) [US₆ octahedron, angles 82 to 98°]", "S1": "2 U at 2.75 Å and 2 Pb at 2.88 and 3.12 Å", "S2": "1 U at 2.67 Å and 4 Pb (2 at 2.87 and 2 at 3.07 Å)"}, "lowest_mixture_of_other_formulas": [{"formula": "PbU2S5", "space_group": "P2_1/c", "share_of_atoms": 0.571, "formation_energy_eV_per_atom": -1.529, "structure_is_from": "the Materials Project"}, {"formula": "PbS", "space_group": "Fm-3m", "share_of_atoms": 0.429, "formation_energy_eV_per_atom": -0.671, "structure_is_from": "the Materials Project"}], "energy_above_that_mixture_meV_per_atom": 33}, "notes_on_the_results": {"notes": ["Through its 6 S, Pb shares edges with 5 Pb and 2 U, and corners with 4 Pb (Pb–S–Pb 158°) and 4 U. Through its 6 S, U shares edges with 4 Pb and 2 U, and corners with 8 Pb.", "The magnetic order is undecided, since the lowest states are too close to rank with confidence.", "The gap depends on the order: in r²SCAN+rVV10 and on the same k-points, another state, with opposed spins and no net moment, has a gap that is 0.06 eV wider.", "The band gap is indirect, from a point near k = (0.36, 0, 0) to the zone-boundary point k = (0, 0, 0.5). Both edges of the gap belong to the majority spin. The least direct gap within one spin lies at Γ. r²SCAN puts the filled 5f levels of uranium too high and the empty ones too low, so the real gap may be much wider than r²SCAN's. Here k is in the reciprocal axes of the conventional cell."]}, "run_times": {"relaxation_and_ground_state": ["The learned potential PET-OMat, first guess at the structure, which DFT may not use (14 atoms): 9 s on 4 vCPUs (AMD EPYC).", "r²SCAN+rVV10 single point, 3 runs (14 atoms): from 21 s (60 k-points, light settings) to 49 s (24 k-points, spin-polarised) on 4 vCPUs (Intel Xeon), summing to 1.8 min.", "r²SCAN+rVV10 single point, 9 runs (spin-polarised): from 6 s (14 atoms, 60 k-points, light settings) to 40 s (28 atoms, 30 k-points, light settings) on 16 vCPUs, summing to 2.5 min.", "r²SCAN+rVV10 relaxation, 5 runs (spin-polarised): from 2.3 min (14 atoms, 60 k-points, 10 steps) to 6.6 min (14 atoms, 112 k-points, 7 steps) on 16 vCPUs, summing to 24 min.", "r²SCAN+rVV10 single point with band energies, 4 runs (14 atoms, spin-polarised): from 9 s (112 k-points, bands at 22 k-points) to 45 s (112 k-points, bands at 7 k-points) on 16 vCPUs, summing to 83 s.", "r²SCAN+rVV10+SOC single point with band energies, 2 runs (14 atoms, 30 k-points): 19 s (with a search for the band edges over many further k-points) and 49 s (bands at 18 k-points) on 16 vCPUs.", "Together these used 8.0 vCPU-hours."]}}